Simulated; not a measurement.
{"material": "amorphous Si₆₃Zn₃₇ oxide", "family": "optical oxide films and glasses", "design": {"base": "Si", "second": "Zn", "second_percent": 37, "third": null, "third_percent": 0, "fourth": null, "fourth_percent": 0}, "nominal_atomic_percent": {"O": 61.98, "Si": 23.95, "Zn": 14.07}, "method": "One cell of this glass, which learned potentials quenched from the melt and DFT then relaxed. One cell's values scatter about the glass's. Springs kept the hot anions from pairing. So fast a quench leaves more disorder than a real glass has, and the composition may really crystallise or unmix. VASP then calculated the cells in r²SCAN+rVV10 at one k-point, without spin. A cell counts as relaxed if no force is over 0.15 eV/Å. A learned potential proposes how the ions follow a strain or a field, and directions in which it slides are pinned. That can leave one cell's modulus a fifth too high. The moduli are Voigt's averages, an upper bound. Neighbours are counted within 1.32 times the cation's usual distance to its three nearest anions, and their means are over the cations. The mean bond length averages each kind of bond's median. The formation energy is from the elements' crystals and molecules, whose runs had their own cutoff and k-meshes, with no correction. The electrons' responses are plain r²SCAN's. The spectrum is of independent electrons on a finer mesh, with the empty bands raised by HSE06's shift. Tauc's line is fitted where α is 30,000 to 200,000 per cm, and no gap is given where it ends well below the cells' lowest transitions. The index is at 633 nm, from ε∞ in a finite field, with that spectrum's dispersion.", "check_against_measurements": {"summary": "Against measurements on dense films and bulk glasses of oxides and oxynitrides, this method's mean error, and its root-mean-square error in a change, were: density 1% low and 5% (45 cases); Young's modulus 18% low and 21% (29 cases); index 1% high and 3% (34 cases); dielectric constant κ 3% low and 37% (76 cases); Tauc gap 13% low and 23% (31 cases, and 1 with no value). Over amorphous materials of all sorts, they were 1% high and 2% for 50 bond lengths, and 1% high and 13% for 53 coordination numbers. No formation energy or thermal conductivity was compared.", "properties": {"density": {"bar": "met", "least_change_taken_as_resolved": "12%"}, "Young's modulus": {"bar": "missed, with an error in a change of 21% (23% among films), against a bar of 11% and 64% for predicting no change", "least_change_taken_as_resolved": "26%"}, "refractive index": {"bar": "missed, with an error in a change of 4.1% among films, against a bar of 3.5% and 19% for predicting no change", "least_change_taken_as_resolved": "7%"}, "dielectric constant κ": {"bar": "missed, with an error in a change of 37% (45% among films), against a bar of 15% and 90% for predicting no change", "least_change_taken_as_resolved": "57%"}, "Tauc gap": {"bar": "missed, with an error in a change of 23%, against a bar of 9% and 39% for predicting no change", "least_change_taken_as_resolved": "26%"}, "mean bond length": {"bar": "missed, with an error in a change of 2.7% among films, against a bar of 2% and 22% for predicting no change", "least_change_taken_as_resolved": "4%"}, "mean coordination number": {"bar": "missed, with an error in a change of 13% (15% among films), against a bar of 10% and 69% for predicting no change", "least_change_taken_as_resolved": "17%"}}}, "atoms_in_the_cell": {"O": 62, "Si": 24, "Zn": 14}, "density_g_per_cm3": 3.247, "youngs_modulus_gpa": 74.335, "mean_coordination": 4.0, "mean_bond_length_angstrom": 1.752, "formation_energy_ev_per_atom": -2.557, "static_dielectric_constant": 6.276, "refractive_index": 1.611, "tauc_gap_ev": 4.747, "bulk_modulus_gpa": 47.822, "shear_modulus_gpa": 29.951, "electronic_dielectric_constant": 2.556, "hse06_gap_between_levels_at_gamma_ev": 4.812, "failures": [], "structure_from_the_learned_potential": {"cubic_cell_side_angstrom": 11.044, "positions_angstrom": {"O": [[10.831, 6.497, 9.593], [0.801, 4.133, 7.357], [9.668, 8.106, 7.006], [6.599, 0.278, 2.714], [4.841, 5.509, 9.95], [2.984, 8.447, 5.293], [3.33, 2.43, 4.446], [0.995, 7.167, 7.322], [3.446, 0.095, 5.869], [6.181, 10.522, 10.369], [4.454, 10.108, 3.81], [8.588, 9.756, 10.848], [10.128, 0.108, 1.6], [8.972, 9.045, 2.441], [4.698, 5.98, 4.26], [1.966, 3.985, 2.763], [6.407, 5.738, 2.254], [1.959, 9.034, 2.999], [10.44, 3.723, 5.106], [9.99, 2.28, 7.295], [10.757, 5.115, 2.997], [8.394, 4.412, 3.386], [8.731, 6.347, 1.397], [3.033, 1.607, 2.001], [7.209, 8.936, 8.529], [5.306, 2.487, 9.004], [9.304, 4.816, 7.207], [9.219, 10.91, 7.487], [2.44, 6.219, 9.366], [0.611, 10.986, 10.025], [8.912, 2.066, 0.462], [1.228, 6.238, 1.295], [5.192, 9.07, 6.262], [4.072, 6.635, 1.669], [0.335, 8.149, 4.974], [7.205, 4.179, 0.223], [0.758, 9.829, 6.931], [1.915, 6.49, 3.786], [8.421, 3.309, 9.196], [10.11, 2.476, 2.793], [8.707, 1.419, 5.247], [10.821, 8.85, 0.527], [5.058, 2.165, 6.355], [4.489, 6.818, 7.662], [7.853, 5.905, 8.979], [3.686, 0.455, 10.319], [1.343, 8.574, 9.466], [6.432, 8.678, 2.877], [7.982, 9.521, 4.88], [4.324, 8.823, 9.932], [3.426, 4.425, 7.813], [4.657, 10.011, 1.335], [0.557, 2.132, 0.636], [8.128, 6.99, 3.893], [9.918, 4.411, 11.027], [4.452, 3.992, 2.469], [7.294, 1.516, 7.468], [1.872, 2.98, 9.456], [2.457, 2.155, 6.953], [2.261, 9.585, 0.616], [6.696, 4.047, 7.36], [6.72, 7.906, 10.899]], "Si": [[8.763, 1.266, 6.83], [7.909, 8.564, 3.581], [9.909, 3.862, 3.593], [1.76, 8.057, 4.243], [10.429, 3.716, 6.698], [5.633, 10.067, 2.654], [1.154, 7.081, 8.929], [8.003, 4.502, 8.176], [7.949, 5.845, 2.743], [6.038, 2.525, 7.595], [2.162, 3.407, 7.915], [1.268, 5.432, 2.724], [4.05, 9.741, 5.354], [9.552, 9.718, 1.11], [3.844, 5.733, 8.677], [3.588, 1.72, 5.872], [3.234, 2.947, 2.896], [4.594, 10.277, 10.701], [7.202, 9.282, 10.138], [0.995, 9.557, 10.678], [4.85, 5.599, 2.733], [8.595, 3.476, 10.804], [10.229, 1.704, 1.366], [0.178, 8.407, 6.571]], "Zn": [[5.245, 8.606, 8.169], [8.181, 9.378, 6.838], [5.611, 3.739, 10.291], [9.4, 6.807, 8.302], [2.123, 1.333, 10.773], [2.808, 10.724, 2.226], [10.984, 10.832, 8.253], [0.454, 3.652, 10.436], [7.751, 0.424, 4.116], [7.479, 6.15, 10.935], [10.465, 6.333, 0.54], [2.457, 7.804, 1.501], [4.486, 6.948, 5.773], [4.873, 7.249, 0.01]]}}, "structure_relaxed_by_dft": {"cubic_cell_side_angstrom": 10.97, "positions_angstrom": {"O": [[10.724, 6.468, 9.5], [0.794, 4.167, 7.373], [9.573, 8.062, 6.924], [6.576, 0.31, 2.662], [4.798, 5.453, 9.913], [2.972, 8.366, 5.237], [3.3, 2.366, 4.398], [0.983, 7.115, 7.21], [3.391, 0.061, 5.857], [6.147, 10.47, 10.255], [4.43, 10.074, 3.779], [8.559, 9.715, 10.784], [10.135, 0.087, 1.607], [8.94, 8.97, 2.436], [4.637, 5.855, 4.249], [1.96, 3.925, 2.732], [6.376, 5.708, 2.261], [1.939, 8.972, 2.952], [10.434, 3.708, 5.101], [9.943, 2.288, 7.3], [10.679, 5.063, 2.965], [8.331, 4.376, 3.436], [8.688, 6.317, 1.432], [3.029, 1.557, 1.946], [7.205, 8.84, 8.476], [5.243, 2.475, 8.985], [9.205, 4.809, 7.156], [9.156, 10.852, 7.471], [2.402, 6.146, 9.273], [0.602, 10.925, 9.957], [8.871, 2.019, 0.453], [1.235, 6.146, 1.23], [5.198, 8.989, 6.197], [4.045, 6.575, 1.66], [0.294, 8.088, 4.881], [7.153, 4.127, 0.283], [0.739, 9.786, 6.811], [1.902, 6.428, 3.735], [8.318, 3.299, 9.137], [10.03, 2.431, 2.809], [8.666, 1.462, 5.235], [10.774, 8.752, 0.507], [4.983, 2.128, 6.339], [4.483, 6.764, 7.617], [7.736, 5.892, 8.942], [3.645, 0.449, 10.193], [1.333, 8.519, 9.338], [6.393, 8.628, 2.862], [7.926, 9.525, 4.84], [4.297, 8.751, 9.844], [3.438, 4.377, 7.73], [4.644, 9.946, 1.299], [0.581, 2.154, 0.663], [8.075, 6.956, 3.932], [9.842, 4.391, 10.959], [4.443, 3.923, 2.402], [7.226, 1.513, 7.432], [1.904, 2.991, 9.428], [2.372, 2.14, 6.895], [2.277, 9.497, 0.571], [6.6, 4.038, 7.3], [6.689, 7.875, 10.868]], "Si": [[8.709, 1.285, 6.821], [7.866, 8.524, 3.575], [9.847, 3.821, 3.607], [1.739, 7.99, 4.194], [10.364, 3.731, 6.695], [5.605, 10.023, 2.62], [1.127, 7.018, 8.818], [7.904, 4.5, 8.124], [7.91, 5.81, 2.777], [5.962, 2.514, 7.569], [2.151, 3.396, 7.876], [1.26, 5.367, 2.675], [4.031, 9.663, 5.313], [9.528, 9.642, 1.112], [3.831, 5.676, 8.621], [3.523, 1.682, 5.841], [3.224, 2.89, 2.853], [4.562, 10.214, 10.599], [7.179, 9.23, 10.076], [1.005, 9.485, 10.568], [4.82, 5.529, 2.709], [8.533, 3.438, 10.742], [10.184, 1.685, 1.372], [0.149, 8.356, 6.478]], "Zn": [[5.233, 8.54, 8.109], [8.105, 9.358, 6.775], [5.543, 3.676, 10.324], [9.246, 6.85, 8.282], [2.12, 1.349, 10.71], [2.766, 10.631, 2.207], [10.955, 10.793, 8.165], [0.496, 3.694, 10.413], [7.715, 0.495, 4.071], [7.41, 6.096, 10.918], [10.384, 6.333, 0.521], [2.444, 7.728, 1.457], [4.483, 6.871, 5.73], [4.843, 7.205, 0.007]]}}, "run_times": ["melt and quench on the learned potential PET-MAD-S 1.6 (with VASP's single points, to correct its pressure), 6 runs (100 atoms): 8,144 to 8,860 s each on 4 vCPUs (AMD EPYC).", "r²SCAN+rVV10 relaxation in VASP, 6 runs (100 atoms): 645 to 2,121 s each on 16 vCPUs (AMD EPYC, Intel Xeon).", "r²SCAN response to a field in VASP, 4 runs (100 atoms): 1,252 to 1,984 s each on 16 vCPUs (AMD EPYC).", "r²SCAN+rVV10 force constants in VASP, 4 runs (100 atoms): 1,203 to 1,679 s each on 16 vCPUs (AMD EPYC).", "r²SCAN+rVV10 elastic constants in VASP, 6 runs (100 atoms): 1,533 to 2,630 s each on 16 vCPUs (AMD EPYC, Intel Xeon).", "HSE06 levels in VASP, 4 runs (100 atoms): 194 to 347 s each on 16 vCPUs (AMD EPYC, Intel Xeon).", "r²SCAN optical spectrum in VASP, 4 runs (100 atoms): 463 to 755 s each on 16 vCPUs (AMD EPYC, Intel Xeon).", "r²SCAN response to a field in VASP (again, by damped steps, as the Born charges had missed their sum rule), 2 runs (100 atoms): 2,606 to 3,045 s each on 16 vCPUs (AMD EPYC)."]}